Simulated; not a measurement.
{"formula": "NdCo2In", "space_group": "Pmma", "property": "orbital make-up of the electronic states", "method": {"name": "r²SCAN, with Löwdin's projections of the states", "program": "our DFT code", "known_error": "In our tests on 61 crystals, our DFT code and VASP agreed within 0.05 eV on a centre and 1 point on a share nine times in ten, but another choice of orbitals often changes a share by 10 to 60% of itself, and typically moves a centre by 0.1 eV, or by 0.3 for an early metal's d and 0.7 for a metal's p."}, "notes": ["Our DFT code projects the states on free atoms' orbitals, made orthogonal by Löwdin's method, and our own script averages over energy, so counts and shares are approximate.", "A shell's centre is the mean energy of the middle 80% of its filled states, over all its element's atoms, and its marks are the means around their 10% and 90% points. Its count includes its share of the bonds, so a formally empty shell has one too.", "Energies are from the Fermi level, and states are counted down to −12 eV, or −17 for Nd 5d, In 5s and In 5p. A shell may have gaps between its marks, so its centre is a mean and needn't be a level. Weight in a distant band can pull a mark far out, and the centre too.", "Densities of states are of both spins, and are converged to about 5%, except beside narrow peaks and in dips. Those at the Fermi level are averaged over about 0.1 eV, so beside a steep edge they take in its tail.", "The rest of the states lies in shells that aren't named, such as most elements' outer s, or in no orbital, as between the atoms. Most metals' empty p shells aren't projected on, so their neighbours' counts and shares take in part of that weight.", "The d shell of Nd is wide enough to take in part of the neighbours' states, so its weight in the filled states and at the Fermi level can be too high.", "These states are calculated without spin–orbit coupling, which would split In 5p.", "The remaining notes are on the crystal's structure and ground state.", "Nd is calculated as trivalent, with its 4f electrons held in the core, so their moment and levels are left out. Its PAW file is pslibrary's, regenerated with an added f projector that was set by agreement with VASP.", "r²SCAN puts the magnetic metals Cr, Fe and Co too low in energy beside many of their compounds, so one that has been made can seem unstable, most of all where that element is among its competing phases.", "r²SCAN can give a metal moments that are too large, or that the real one lacks, and can choose the wrong order."], "caution": "The crystal's structure or ground state is in some doubt; see the notes after the results.", "values": {"filled_shells": {"Nd 5d": {"electrons_per_atom": 2.4, "centre_eV": -2.31, "lower_mark_eV": -5.6, "upper_mark_eV": -0.4}, "Co 3d": {"electrons_per_atom": 7.7, "centre_eV": -2.83, "lower_mark_eV": -4.5, "upper_mark_eV": -1.2}, "In 5s": {"electrons_per_atom": 1.2, "centre_eV": -6.01, "lower_mark_eV": -7.6, "upper_mark_eV": -2.8}, "In 5p": {"electrons_per_atom": 2.3, "centre_eV": -2.42, "lower_mark_eV": -5.5, "upper_mark_eV": -0.6}}, "states_at_the_fermi_level_per_eV_per_atom": 0.58, "mean_states_per_eV_per_atom_in_ranges_from_the_fermi_level": {"−1.5 to 0 eV": 0.69, "−0.3 to 0 eV": 0.46, "0 to 0.3 eV": 0.95, "0 to 1.5 eV": 0.96}, "shares_at_the_fermi_level_percent": {"Co 3d": 49, "Nd 5d": 27, "In 5p": 15, "In 5s": 1, "the rest": 8}, "states_at_the_fermi_level_per_eV_per_atom_of_its_element": {"Nd 5d": 0.62, "Co 3d": 0.57, "In 5s": 0.033, "In 5p": 0.36}}, "structure": {"cell": {"a": 5.136, "b": 4.026, "c": 7.486}, "sites": [["Nd", "2e", 0.25, 0, 0.2993], ["Co", "2b", 0, 0.5, 0], ["Co", "2e", 0.25, 0, 0.9281], ["In", "2f", 0.25, 0.5, 0.6666]], "relaxed_in": "r²SCAN", "starting_structure": "a calculated one from the Materials Project"}, "ground_state": {"method": "r²SCAN", "program": "our DFT code", "energy_above_hull_meV_per_atom": 72, "magnetic_order_without_4f_moments": "ferromagnetic", "kind_of_order_is_decided_in_this_method": false}, "notes_on_the_results": {"notes": ["Within 1.5 eV of the Fermi level the density of states, per eV and atom and averaged over about 0.1 eV, is highest (1.27) at +0.60 eV. Within 1.5 eV of the Fermi level it is lowest (0.44) at −0.15 eV.", "The remaining notes are on the crystal's structure and ground state.", "The magnetic order is undecided, since the lowest states are too close to rank with confidence."]}, "run_times": {"this_property": ["Our DFT code, r²SCAN single point with density of states (8 atoms, 315 k-points, 1,872-point k-mesh for the density of states, spin-polarised): 54 s on 16 vCPUs (AMD EPYC)."]}}